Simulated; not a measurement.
{"formula": "Fe2Pd5Pt4", "space_group": "P2/m", "property": "relaxed structure and formation energy", "method": {"name": "r²SCAN", "program": "dft", "known_error": "On magnetic metals in our tests, it missed measured formation enthalpies by 0.08 eV per atom and volumes by 2% on average. Its competing phases and elements may have used any of our builds. Put on one zero, their energies agreed within 0.13 meV per atom in nine of ten, but about one magnetic run in fifty ended in another state."}, "notes": ["A learned potential took the relaxation's first steps, and DFT finished it. No distortion of lower symmetry was looked for, except any that an order of spins or orbitals brings, so the crystal may be unstable against one.", "The values with spin–orbit coupling rest on a further run, with no atom moved and the spins started along c. All the others leave it out.", "The hull is built from a list of measured and predicted phases of these elements, in the same method. Most of those were relaxed by a learned potential and then loosely by DFT, which in a few left the potential's cell as it was.", "In our tests the cohesive energies of 22 transition metals missed by 0.4 eV per atom on average, and a compound carries its elements' errors in proportion.", "The states at the Fermi level are averaged over about 0.1 eV.", "A label such as Pd1 counts that element's sites, in the structure's order.", "The formation energy is relative to ferromagnetic bcc Fe, fcc Pd (ferromagnetic in r²SCAN, unlike the real metal; the moments lower that metal by about 10 meV per Pd atom) and fcc Pt.", "Our list of phases has no other structure of this formula, so none was compared.", "r²SCAN puts the magnetic metals Cr, Fe and Co too low in energy beside many of their compounds, so one that has been made can seem unstable, most of all where that element is among its competing phases. In our tests, the formation energies of CoSb, Co₂P, Zr₂Co, HfCo₂, FeGe, FeSi and Cr₃Si lay about 0.1 to 0.2 eV per atom above measured ones, but those of Pt's alloys with Cr or Fe (CrPt₃, FePt, FePt₃ and Fe₃Pt) lay about as far below.", "r²SCAN can give a metal moments that are too large, or that the real one lacks, and can choose the wrong order."], "values": {"formation_energy_eV_per_atom": -0.113, "energy_above_hull_meV_per_atom": 86, "cohesive_energy_eV_per_atom": 4.89, "band_gap_eV": 0.0, "states_at_fermi_level_per_eV_per_atom": 0.88, "unenhanced_sommerfeld_coefficient_mJ_per_K2_per_mol_of_atoms": 2.08, "density_g_per_cm3": 14.39, "volume_Å3_per_atom": 14.94, "magnetic_order": "ferromagnetic", "kind_of_order_is_decided_in_this_method": true, "net_moment_μB_per_formula_unit": 9.48, "formation_energy_with_spin_orbit_eV_per_atom": -0.105, "band_gap_with_spin_orbit_eV": 0.0, "states_at_fermi_level_with_spin_orbit_per_eV_per_atom": 0.91, "dimensions_of_bonding": 3, "is_polar": false, "nearest_neighbours_Å": {"Fe–Pd": 2.56, "Fe–Pt": 2.59, "Pd–Pd": 2.72}, "neighbours": {"Fe": "2 Pd at 2.56 and 2.57 Å, 3 Fe (1 at 2.56 and 2 at 2.72 Å) and 6 Pt (2 at 2.59, 2 at 2.64 and 2 at 2.66 Å)", "Pd1": "6 Pd (4 at 2.72 and 2 at 2.73 Å) and 4 Pt at 2.72 Å", "Pd2": "1 Fe at 2.57 Å, 4 Pd (2 at 2.72, 1 at 2.73 and 1 at 2.85 Å) and 6 Pt (2 at 2.79, 2 at 2.84 and 2 at 2.90 Å)", "Pd3": "1 Fe at 2.56 Å, 4 Pd (3 at 2.72 and 1 at 2.85 Å) and 6 Pt (4 at 2.80 and 2 at 2.82 Å)", "Pt1": "4 Fe (2 at 2.64 and 2 at 2.66 Å), 2 Pt at 2.72 Å and 6 Pd (2 at 2.79, 2 at 2.82 and 2 at 2.84 Å)", "Pt2": "2 Fe at 2.59 Å, 2 Pt at 2.72 Å and 8 Pd (2 at 2.72, 4 at 2.80 and 2 at 2.90 Å)"}, "lowest_mixture_of_other_formulas": [{"formula": "FePd8", "space_group": "I4/mmm", "share_of_atoms": 0.491, "formation_energy_eV_per_atom": -0.104, "structure_is_from": "OQMD"}, {"formula": "FePt3", "space_group": "Pm-3m", "share_of_atoms": 0.436, "formation_energy_eV_per_atom": -0.297, "structure_is_from": "the Materials Project"}, {"formula": "FePdPt2", "space_group": "P4/mmm", "share_of_atoms": 0.073, "formation_energy_eV_per_atom": -0.261, "structure_is_by_analogy": true}], "energy_above_that_mixture_meV_per_atom": 86}, "structure": {"cell": {"a": 6.882, "b": 2.719, "c": 8.812, "beta": 94.43}, "sites": [["Fe", "2m", 0.4294, 0, 0.3613], ["Pd", "1a", 0, 0, 0], ["Pd", "2m", 0.0564, 0, 0.3106], ["Pd", "2m", 0.3247, 0, 0.8418], ["Pt", "2n", 0.2457, 0.5, 0.5633], ["Pt", "2n", 0.319, 0.5, 0.1192]], "relaxed_in": "r²SCAN", "before_relaxation": {"source": "a calculated one from the Alexandria database", "space_group": "P2/m", "cell": {"a": 6.942, "b": 2.737, "c": 8.862, "beta": 94.43}, "sites": [["Fe", "2m", 0.4311, 0, 0.364], ["Pd", "1a", 0, 0, 0], ["Pd", "2m", 0.0572, 0, 0.3111], ["Pd", "2m", 0.3251, 0, 0.8429], ["Pt", "2n", 0.2453, 0.5, 0.5641], ["Pt", "2n", 0.3194, 0.5, 0.1212]]}}, "run_times": {"relaxation_and_ground_state": ["The learned potential PET-OMat, first guess at the structure, which DFT may not use (11 atoms): 16 s on 4 vCPUs (AMD EPYC).", "r²SCAN single point, 2 runs (11 atoms): 24 s (60 k-points, spin-polarised) and 38 s (192 k-points, light settings) on 4 vCPUs (Intel Xeon).", "r²SCAN single point, 27 runs (spin-polarised): from 14 s (11 atoms, 216 k-points, light settings) to 3.1 min (22 atoms, 288 k-points) on 16 vCPUs, summing to 21 min.", "r²SCAN relaxation, 4 runs (spin-polarised): from 60 s (11 atoms, 240 k-points, 6 steps) to 5.2 min (44 atoms, 144 k-points, 4 steps) on 16 vCPUs (Intel Xeon), summing to 9.8 min.", "r²SCAN single point with band energies (11 atoms, 576 k-points, bands at 374 k-points, spin-polarised): 1.7 min on 16 vCPUs (Intel Xeon).", "r²SCAN single point with density of states (11 atoms, 120 k-points, 960-point k-mesh for the density of states, spin-polarised): 39 s on 16 vCPUs (Intel Xeon).", "r²SCAN+SOC single point with density of states (11 atoms, 120 k-points, 960-point k-mesh for the density of states): 3.7 min on 16 vCPUs (Intel Xeon).", "Together these used 10 vCPU-hours."]}}